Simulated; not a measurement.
{"formula": "Rb2NpS4", "space_group": "I4/mmm", "property": "magnetic ground state among collinear orders", "method": {"name": "r²SCAN+rVV10", "program": "dft", "known_error": "On compounds of Ce, Yb and the actinides in our tests, it told rightly whether a magnet has a net moment or is an antiferromagnet in 29 of 41, and gave moments to 30 of 43 that have no magnetic order."}, "notes": ["The moments are spins alone, and a site's is that within a sphere whose radius is about 0.4 of its atom's shortest bond.", "A label such as S2 counts that element's sites, in the structure's order.", "The values with spin–orbit coupling rest on a further run, with no atom moved and the spins started along c. All the others leave it out. A small change in an actinide's spin doesn't show that the coupling matters little.", "A partly filled 5f shell has several states in r²SCAN, and a calculation can end in one that is up to 0.1 eV per atom above the lowest, with another gap and another ranking of the magnetic orders.", "The moments on neptunium are the spins alone, without the orbital moment, which opposes the spin and is usually as large or larger. The real moments on neptunium, and their order, may be quite different, or they may vanish.", "The fillings of the 5f orbitals in these states weren't compared, so some of the difference between them may not be a coupling of the spins.", "r²SCAN puts the filled 5f levels of neptunium too high and the empty ones too low, so the real gap may be much wider than r²SCAN's.", "The ground state's two gaps alone don't show whether spin–orbit coupling has inverted the bands.", "With spin–orbit coupling a gap in r²SCAN+rVV10 is usually too narrow, unless the bands are inverted, so it needn't be nearer the real one than the gap without."], "caution": "Some of these results are doubtful; see the notes after them.", "values": {"magnetic_order": "antiferromagnetic", "kind_of_order_is_decided_in_this_method": true, "net_moment_μB_per_formula_unit": 0.0, "site_moments_μB": {"Np": [1.54, -1.54], "S2": [0.12, -0.12]}, "with_spin_orbit": {"sizes_of_spin_moments_μB": {"Np": 1.39}}, "without_it_on_the_same_k_points": {"sizes_of_spin_moments_μB": {"Np": 1.54}}, "list_of_orders": [{"order": "the ground state's order (spins opposed in all of the Np–Np pairs at 5.13 Å and half at 8.93 Å)", "energy_meV_per_magnetic_atom": -19.8}, {"order": "spins opposed in half of the Np–Np pairs at 5.13 Å and half at 8.93 Å", "energy_meV_per_magnetic_atom": -8.3}, {"order": "parallel spins", "energy_meV_per_magnetic_atom": 0}, {"order": "spins opposed in none of the Np–Np pairs at 5.13 Å and all at 8.93 Å", "energy_meV_per_magnetic_atom": 0.9}]}, "structure": {"cell": {"a": 5.129, "c": 16.317}, "sites": [["Rb", "4e", 0, 0, 0.3545], ["Np", "2a", 0, 0, 0], ["S", "4c", 0, 0.5, 0], ["S", "4e", 0, 0, 0.1497]], "relaxed_in": "r²SCAN+rVV10", "starting_structure": "a calculated one from the Alexandria database"}, "ground_state": {"method": "r²SCAN+rVV10", "program": "dft", "energy_above_hull_meV_per_atom": 117}, "notes_on_the_results": {"notes": ["By their coarse meshes of k-points, the list's energies can be several meV off.", "Spins are opposed in all of the Np–Np pairs at 5.13 Å and in none at 7.25 Å. The spins form alternating (110) layers, 3.6 Å apart. The pairs that S bridges at over 140° are Np–S–Np at 5.13 Å (180°), all opposed.", "This is the lowest state found from five collinear starts. The list's distances and energies, per Np, are from rougher runs with fewer k-points, on the structure relaxed from parallel spins. With the full k-points, and relaxed only where that promised a gain, this state lies 20 meV per Np below parallel spins. Relaxing this order promised next to no gain, so its structure is the one to which the parallel start relaxed. The list leaves out the state without moments, which lies at +798. In the list, the states at 0 and +0.9 are metals."]}}